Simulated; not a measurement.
{"formula": "MgRh2Si", "space_group": "P4/mmm", "property": "relaxed structure and formation energy", "method": {"name": "r²SCAN", "program": "dft", "known_error": "On alloys and other crystals with few anions or none in our tests, it missed measured formation enthalpies by 0.05 eV per atom and volumes by 1.5% on average. Its competing phases and elements may have used any of our builds. Put on one zero, their energies agreed within 0.13 meV per atom in nine of ten, but about one magnetic run in fifty ended in another state."}, "notes": ["A learned potential took the relaxation's first steps, and DFT finished it. No distortion of lower symmetry was looked for, except any that an order of spins or orbitals brings, so the crystal may be unstable against one.", "The hull is built from a list of measured and predicted phases of these elements, in the same method. Most of those were relaxed by a learned potential and then loosely by DFT, which in a few left the potential's cell as it was.", "In our tests the cohesive energies of 22 transition metals missed by 0.4 eV per atom on average, and a compound carries its elements' errors in proportion.", "The states at the Fermi level are averaged over about 0.1 eV.", "The formation energy is relative to hcp Mg, fcc Rh and diamond Si."], "values": {"formation_energy_eV_per_atom": -0.79, "energy_above_hull_meV_per_atom": 9, "cohesive_energy_eV_per_atom": 5.11, "band_gap_eV": 0.0, "states_at_fermi_level_per_eV_per_atom": 0.38, "unenhanced_sommerfeld_coefficient_mJ_per_K2_per_mol_of_atoms": 0.89, "density_g_per_cm3": 7.86, "volume_Å3_per_atom": 13.64, "magnetic_order": "none", "dimensions_of_bonding": 3, "is_polar": false, "nearest_neighbours_Å": {"Rh–Si": 2.49, "Mg–Rh": 2.74}, "neighbours": {"Mg": "8 Rh at 2.74 Å and 4 Mg at 2.93 Å", "Rh": "4 Si at 2.49 Å, 4 Mg at 2.74 Å and 5 Rh (1 at 2.77 and 4 at 2.93 Å)", "Si": "8 Rh at 2.49 Å and 4 Si at 2.93 Å"}, "shortest_distances_of_other_pairs_Å": {"Mg–Si": 3.18}, "lowest_mixture_of_other_formulas": [{"formula": "Mg2Rh3Si", "space_group": "Cmmm", "share_of_atoms": 0.562, "formation_energy_eV_per_atom": -0.768, "structure_is_from": "Alexandria"}, {"formula": "MgRh6Si4", "space_group": "P-6m2", "share_of_atoms": 0.344, "formation_energy_eV_per_atom": -0.847, "structure_is_from": "Alexandria"}, {"formula": "MgRhSi", "space_group": "Pnma", "share_of_atoms": 0.094, "formation_energy_eV_per_atom": -0.745, "structure_is_from": "OQMD"}], "energy_above_that_mixture_meV_per_atom": 2}, "structure": {"cell": {"a": 2.927, "c": 6.369}, "sites": [["Mg", "1a", 0, 0, 0], ["Rh", "2h", 0.5, 0.5, 0.2825], ["Si", "1b", 0, 0, 0.5]], "relaxed_in": "r²SCAN", "before_relaxation": {"source": "a calculated one from the Open Quantum Materials Database", "space_group": "P4/mmm", "cell": {"a": 2.942, "c": 6.519}, "sites": [["Mg", "1a", 0, 0, 0], ["Rh", "2h", 0.5, 0.5, 0.2844], ["Si", "1b", 0, 0, 0.5]]}}, "notes_on_the_results": {"notes": ["The crystal lies 9 meV per atom above another structure of this formula, one from the Materials Project in space group Fm-3m. That structure has a formation energy of −0.799 eV per atom and 13.2 Å³ per atom, and is listed with 4 atoms in its primitive cell. On its own mesh of k-points, that structure's gap is zero in r²SCAN.", "No lower state came from starting with parallel spins."]}, "run_times": {"relaxation_and_ground_state": ["The learned potential PET-MAD, first guess at the structure, which DFT may not use (4 atoms): 13 s on 4 vCPUs (AMD EPYC).", "r²SCAN single point, 4 runs (4 atoms): from 5 s (576 k-points, light settings) to 8 s (576 k-points, spin-polarised, light settings) on 4 vCPUs (AMD EPYC), summing to 29 s.", "r²SCAN relaxation (4 atoms, 648 k-points, 8 steps): 14 s on 4 vCPUs (AMD EPYC).", "r²SCAN relaxation (4 atoms, 3,888 k-points, 6 steps): 10 s on 16 vCPUs (AMD EPYC).", "r²SCAN single point with band energies (4 atoms, 768 k-points, bands at 337 k-points): 11 s on 4 vCPUs (AMD EPYC).", "Together these used 7.1 vCPU-minutes."]}}